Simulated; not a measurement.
{"formula": "Ca6ZrSe8", "space_group": "Fm-3m", "property": "band gap", "method": {"name": "HSE06, without phonons or spin–orbit coupling, but for the values that name the coupling", "program": "dft", "known_error": "In our tests on 150 semiconductors to which it gave 1 to 4 eV, HSE06 missed the measured gap by 0.3 eV on average, and was up to about 1 eV too narrow in ionic ones."}, "notes": ["The change that spin–orbit coupling makes to the gap is from HSE06 made self-consistent with it.", "In our tests on 16 gaps under 4 eV, HSE06 with the coupling was 0.2 eV narrower than measured on average, and it can be 1 eV narrower in an ionic crystal."], "structure": {"cell": {"a": 11.72}, "sites": [["Ca", "24d", 0, 0.25, 0.25], ["Zr", "4a", 0, 0, 0], ["Se", "8c", 0.25, 0.25, 0.25], ["Se", "24e", 0.2331, 0, 0]], "relaxed_in": "r²SCAN+rVV10", "starting_structure": "a calculated one, made by putting other elements into a structure from the Materials Project or the Crystallography Open Database and relaxing it with the learned potential PET-OMat"}, "values": {"band_gap_eV": 2.5, "gap_type": "direct", "valence_top_at": "Γ", "conduction_bottom_at": "Γ", "least_direct_gap_eV": 2.5, "band_gap_with_spin_orbit_eV": 2.34, "least_direct_gap_with_spin_orbit_eV": 2.34}, "ground_state": {"method": "r²SCAN+rVV10", "program": "dft", "energy_above_hull_meV_per_atom": 12, "band_gap_eV": 1.99, "magnetic_order": "none"}, "run_times": {"this_property": ["HSE06 single point with band energies (15 atoms, 3×3×3 k-mesh, bands at 3 k-points): 38 s on 16 vCPUs (AMD EPYC).", "r²SCAN+SOC single point with band energies (15 atoms, 16 k-points, with a search for the band edges over many further k-points): 14 s on 16 vCPUs (AMD EPYC).", "HSE06+SOC single point (15 atoms, 3×3×3 k-mesh): 74 s on 32 vCPUs (AMD EPYC).", "r²SCAN single point, 2 runs (15 atoms): 7 s (3×3×3 k-mesh) and 12 s (5×5×5 k-mesh) on 4 vCPUs (AMD EPYC).", "r²SCAN single point with band energies, 2 runs (15 atoms, 3×3×3 k-mesh): 8 s (bands at 2 k-points) and 21 s (bands at 22 k-points) on 4 vCPUs (AMD EPYC).", "Together these used 57 vCPU-minutes."]}}